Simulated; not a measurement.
{"formula": "Li8Nb2O9", "space_group": "P-1", "property": "point defect", "of": {"defect": "Li vacancy", "site": ["Li", "2i", 0.4496, 0.1246, 0.261]}, "method": {"name": "r²SCAN supercell at one k-point, searched from several starting structures in PBEsol, corrected for its size, and set against HSE06's band edges", "program": "VASP 6.6.1, with our DFT code for the band edges and the permittivity, and pydefect 0.10.1 for the correction", "known_error": "This sort of defect wasn't checked systematically, but donors' levels deeper than 0.1 eV were 0.4 eV from measured ones on average, and anion vacancies' 0.6 eV, and localised holes were up to 0.8 eV too deep; formation energies were 0.5 eV off for Schottky and Frenkel pairs, nearly all in halides, and a like calculation of neutral oxygen vacancies was 0.8 eV off."}, "notes": ["Charges from +3 to −1 were calculated, in a supercell of 152 atoms whose images lie 8.8 Å apart. There, at one mean-value k-point, away from Γ, VASP relaxed 17 defect structures with PBEsol, and then, with r²SCAN, the best at each charge that the defect held. A relaxation stops, often at its first step in the second functional, once it is predicted to gain under 4 meV more in the first or 8 meV in the second, and that gain is counted. One that runs out of steps may have up to 50 meV left. The size correction (after Kumagai and Oba) uses a static permittivity of 18 to 21 by axis. Of three sites it is on the one that is lowest at a charge of −1, by 0.16 and 0.17 eV in PBEsol. Its other charges were started only there, and on another site its levels may differ. Of the 16 sites that Li has, only three were calculated.", "Its structure at a charge of +1 isn't described here, and may differ by bonds that are broken or made. Only the nearest neighbours are listed, so longer bonds may be left out. In such a compound of Nb, HSE06's gap may be too wide as well as too narrow, and the levels' depths err with it. The edges' error also passes into the formation energies of charged states, and of those with a shallow or localised carrier.", "The remaining notes are on the crystal's structure and ground state.", "In a wide-gap oxide of Ti, V, Nb, Ta, Mo or W, the gap in r²SCAN is typically 0 to 15% below the measured edge of absorption, by our tests."], "caution": "Some of these results are doubtful; see the notes after them.", "values": {"host_band_gap_eV": 4.94, "stable_charges": null, "transition_levels": [{"charges": "+2/+1", "above_valence_band_eV": null, "below_conduction_band_eV": null}, {"charges": "+1/0", "above_valence_band_eV": null, "below_conduction_band_eV": null}, {"charges": "0/-1", "above_valence_band_eV": 1.46, "below_conduction_band_eV": 3.48, "kind": "hole localised at the defect"}], "formation_energy_with_fermi_level_at_valence_band_top_eV": {"+2": 0.44, "+1": null, "0": 1.87, "-1": 3.33}, "formation_energy_with_fermi_level_in_mid_gap_eV": 0.86, "growth_for_these_energies": {"favours_the_defect": "most", "chemical_potentials_from_elements_at_0_K_eV": {"Li": -2.55}, "in_equilibrium_with": ["O₂ gas at 1000 K and 1 bar", "solid Li₃NbO₄ from the Materials Project"]}, "opposite_growth": {"chemical_potentials_from_elements_at_0_K_eV": {"Li": -0.59}, "in_equilibrium_with": ["solid Li₂O from the Materials Project", "solid LiNbO₂ from the Materials Project"], "adds_to_formation_energy_eV": 1.96}, "unpaired_electrons": {"+2": 1, "+1": 0, "0": 1, "-1": 0}, "capture_of_a_carrier": {"charge_before": 0, "captures": "electron", "zero_phonon_line_eV": 3.48, "relaxation_energy_eV": 1.66, "mean_phonon_energy_meV": 62, "huang_rhys_factor": 26.9, "classical_barrier_to_nonradiative_capture_eV": 0.5, "emission_peak_if_radiative_eV": 1.82, "emission_width_at_300_K_eV": 0.83}}, "structure": {"cell": {"a": 5.845, "b": 8.763, "c": 15.144, "alpha": 87.15, "beta": 79.16, "gamma": 70.65}, "sites": [["Li", "2i", 0.0216, 0.1257, 0.0429], ["Li", "2i", 0.0672, 0.6216, 0.462], ["Li", "2i", 0.0913, 0.8776, 0.7368], ["Li", "2i", 0.0957, 0.4083, 0.1429], ["Li", "2i", 0.1705, 0.6239, 0.2383], ["Li", "2i", 0.1751, 0.8702, 0.5372], ["Li", "2i", 0.2056, 0.3732, 0.9605], ["Li", "2i", 0.2445, 0.909, 0.3459], ["Li", "2i", 0.2856, 0.6274, 0.0498], ["Li", "2i", 0.2897, 0.3758, 0.7625], ["Li", "2i", 0.3297, 0.1289, 0.4456], ["Li", "2i", 0.3684, 0.8394, 0.1599], ["Li", "2i", 0.416, 0.3789, 0.5235], ["Li", "2i", 0.4395, 0.8771, 0.9781], ["Li", "2i", 0.4496, 0.1246, 0.261], ["Li", "2i", 0.4741, 0.6589, 0.6483], ["Nb", "2i", 0.0065, 0.3735, 0.3498], ["Nb", "2i", 0.1413, 0.1245, 0.8565], ["Nb", "2i", 0.2426, 0.1274, 0.6385], ["Nb", "2i", 0.3924, 0.6237, 0.8553], ["O", "2i", 0.0229, 0.3555, 0.8567], ["O", "2i", 0.0367, 0.1369, 0.5546], ["O", "2i", 0.0422, 0.8739, 0.2523], ["O", "2i", 0.1005, 0.6342, 0.9404], ["O", "2i", 0.1034, 0.3764, 0.6574], ["O", "2i", 0.1302, 0.1431, 0.3436], ["O", "2i", 0.1462, 0.8877, 0.0629], ["O", "2i", 0.193, 0.6235, 0.7494], ["O", "2i", 0.2053, 0.3842, 0.4365], ["O", "2i", 0.2638, 0.8731, 0.8429], ["O", "2i", 0.2775, 0.6142, 0.5593], ["O", "2i", 0.3094, 0.3725, 0.2471], ["O", "2i", 0.3401, 0.113, 0.9437], ["O", "2i", 0.359, 0.8961, 0.643], ["O", "2i", 0.4217, 0.364, 0.0563], ["O", "2i", 0.4238, 0.1251, 0.7506], ["O", "2i", 0.4747, 0.8575, 0.441], ["O", "2i", 0.4882, 0.6059, 0.1558]], "relaxed_in": "r²SCAN", "starting_structure": "a calculated one from the Materials Project"}, "ground_state": {"method": "r²SCAN", "program": "our DFT code", "energy_above_hull_meV_per_atom": 0, "magnetic_order": "none"}, "notes_on_the_results": {"notes": ["Aligned by the mean electrostatic potential, HSE06's valence-band top lies 0.77 eV below r²SCAN's, and its conduction-band bottom 0.33 eV above r²SCAN's, whose gap is 3.84 eV with the supercell's settings. Unless it is said below, a deep level stays put while those edges move, so its depth changes by that edge's shift.", "The charges' crossing (+2/−1) lies 0.96 eV above the valence-band top. At the level (0/−1) the hole is localised on a single O (one with 4 Li and 1 Nb neighbours). Its energy is taken from the orbital that it empties, in the distorted cell with that orbital filled, since r²SCAN would spread it out, and moves with the valence-band top from r²SCAN to HSE06.", "At a charge of −1, its 5 nearest O (at first 1.96 to 2.08 Å away) move about 0.1 Å outwards. At a charge of +2, with one unpaired electron and 79% of the atoms' spin on two O, one O atom nearby moves 1.5 Å towards the site, and then has 1 O at 1.36 Å. At a charge of 0 the defect has the localised hole. 77% of its orbital is on one O, with 10% on another O nearby. The first O's bond to Nb, of 1.90 Å, lengthens by 0.25 Å, and its 4 bonds to Li, of 1.91 to 2.04 Å, lengthen by between 0.00 and 0.18 Å.", "At a charge of 0 the defect can capture an electron from the conduction-band bottom, which frees 3.48 eV. The atoms then move, by 2.8 amu^½ Å in mass-weighted distance, and give 1.66 eV to phonons, so the emission peaks at 1.82 eV. Of that relaxation, 0.36 eV is the correction for the cell's size, mostly for the ions' polarisation beyond it. The motion and its forces are only those within the cell. By the forces that set off that motion, the phonons' mean energy is 62 meV, and so the Huang–Rhys factor is 27. That makes the band 0.76 eV wide at half its height in the cold, and 0.83 eV at 300 K. The two states' parabolas cross 0.50 eV up, which is the classical barrier to capture without light. Any error in HSE06's gap passes into these energies. Stiff modes rule the phonons' mean energy, so the Huang–Rhys factor is a lower bound. The electron is taken from its band's edge, though by this method it first traps itself in this crystal, by 0.41 eV, which would lower the zero-phonon line by as much. In our tests in GaN, this method's emission peaks were 0.15 to 0.9 eV too low.", "The closed shell at a charge of +1 came out unstable beside a stable open one, from whose structure it wasn't started. So a lower form or spin of it may have been missed, and its energy and levels aren't settled. By this method a hole also traps itself in the perfect crystal, by 0.84 eV, so no more than the rest of its depth binds it to the defect.", "These numbers aren't settled, and are only for information. The charges that came out stable are +2, 0 and −1. With the Fermi level at the valence-band top, the formation energy came out at 1.29 eV at a charge of +1. Counted from the valence-band top, the runs put the level (+2/0) at 0.71 eV.", "O₂ is taken as no richer than at 1000 K and 1 bar, and all else is at 0 K. With the Fermi level less than 1.61 eV below the conduction-band bottom its energy is below zero, so it would form until it had pushed the Fermi level back."]}, "run_times": {"this_property": ["Our DFT code, r²SCAN single point (76 atoms, 16 k-points): 25 s on 4 vCPUs (Intel Xeon 6975P-C).", "Our DFT code, HSE06 single point with band energies (76 atoms, 12 k-points, bands at 3 k-points): 5.0 min on 32 vCPUs (Intel Xeon).", "Our DFT code, r²SCAN single point with band energies (76 atoms, 30 k-points, bands at 4 k-points): 11 s on 16 vCPUs (AMD EPYC).", "Our DFT code, r²SCAN DFPT Γ-point phonons, permittivity and Born charges with their ground state (76 atoms, 16 k-points, further k-points of its own for the field's response): 13 s on one H100 GPU.", "pydefect, finite-size charge corrections, 27 runs: 2 to 6 s each on 4 vCPUs, summing to 80 s.", "Its runs, timed or not, include those on the perfect crystal, and any on an element, but not those behind its hull of competing phases."]}}